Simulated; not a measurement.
{"film": "TiSi2", "face": "C49-TiSi₂(021)", "precursor": "Ti(N(CH3)2)3Cp", "co_reactants": ["SiH4"], "abbreviations": {"CpH": "cyclopentadiene, C5H6", "Cp": "cyclopentadienyl, C5H5"}, "about": "A calculated cycle of thermal atomic layer deposition (ALD), in growth on one face of the film itself, so it says nothing of nucleation on another material. Its values are calculated, and use a measurement only where they say so. The precursor and the process may never have been tried, and volatility wasn't calculated. * marks an adsorbed species, (g) a gas and (s) a solid. Formulas show which atoms are joined, and no multiple bonds.", "caveat": "In rev-vdW-DF2's tests of this slab with Cl, CO and an adatom, a finer k-mesh than the energies' moved an energy of adsorption by up to 0.010 eV (0.7%), a wider cell (where the site was the same) by 0.01 eV (0.8%), and more held layers by 0.04 eV (3.3%), where the percentages are of those energies' mean size. By rev-vdW-DF2's static energies this ending would take up more Si even at the film's Si-poor limit, so a lone fragment here binds to a face that would probably be partly covered. The solid TiSi2 of a cycle's reactions is the usual form, against which this one's static energy is -0.015 eV an atom in rev-vdW-DF2. The film is taken to be this form of the crystal, though it may grow in another, or be amorphous.", "series": ["Thermal ALD on C49-TiSi₂(021) with SiH4, in which the metal's precursor changes", "Thermal ALD on C49-TiSi₂(021) from Ti(N(CH3)2)3Cp, in which the co-reactant changes", "Thermal ALD from Ti(N(CH3)2)3Cp and SiH4, in which the film or its face changes"], "conditions": "Ti(N(CH3)2)3Cp at 10 Pa for 2 s, then SiH4 at 100 Pa for 10 s, each followed by 5 s in vacuum.", "method": {"slab": "The slab was cut from the crystal at rev-vdW-DF2's lattice (a = 3.537, b = 13.585, c = 3.572 Å), and is 8.6 Å thick, with its lowest 56% of atoms held and Si outermost. In rev-vdW-DF2 it had the lowest surface energy, by only 0.1%, of 34 endings of 9 low-index faces that aren't polar, each in its smallest cell, at chemical potentials midway between those of the film's equilibria with its two neighbouring solids.", "dft": "Plane-wave PAW DFT in our DFT code. Each adsorbed fragment and each step was calculated alone on a slab about 11 to 14 Å wide. Learned potentials proposed poses and paths, and rev-vdW-DF2 gave the structures and the adsorbates' harmonic vibrations. r²SCAN+rVV10, optB88-vdW and RPBE are single points on those. optB88-vdW is close kin to rev-vdW-DF2, so their agreement shows little. RPBE has no dispersion, and can leave a molecule unbound on those structures, which acts as a false barrier to its landing, so its kinetics means little for bulky precursors.", "network": "The steps were listed by rule: the loss of each ligand, the scissions of small fragments, chosen transfers of H and of ligands, and the ways to volatile products. A step outside that list may be faster. A metal complex or silane that any of our cycles doses is taken only in the pose in which it lands, even where a step makes it on the face. Some have a form that is lower by 0.2 to about 2 eV, so such a step can be far too slow. A larger ligand breaks down only by the one or two routes that a rough search with the learned potential PET-MAD found easiest, and takes H in one order. That choice matters: for one Ru precursor, adding other cycles' carbon fragments cut the growth 7 to 600 times, and the precursor's own deposition thousands of times.", "rates": "Harmonic transition-state theory, on the adsorbates' own modes less a saddle's lowest, with those under 50 cm⁻¹ raised to that, and ideal gases with their full entropy. There's no tunnelling, and equivalent paths count once. Diffusion and a molecule's landing in its adsorbed state are assumed to have no barrier. An atom joins or leaves a solid, with no barrier, as a bare adatom. On a flat face a lone one usually lies well above the solid, so the last ligand may leave more easily at a real step or island. A metal atom can also do so with one of the face's O, as at a kink, and in a further run with one halogen. Either can give etching, which may or may not be real. Where DFT's layers of a compound film's own elements, or of Al or Zn, gather into islands, atoms also pass straight between those and the solids, which can speed etching as well as growth, though a step's values are a lone adatom's. Other atoms first have to leave theirs.", "simulation": "Our own mean-field rate equations, with 15 sites a nm² and nothing fitted to measurements, ran from the clean face for up to 100 cycles. Residues can go on building up for thousands, so even a growth that isn't marked as still changing may later fall, or stop. By-products never return, one with a metal, Si or B but no C or H leaves no faster than its vapour pressure in that functional allows (where it isn't also a reactant, and the calculated solids and 100 Pa of O2 can make it up; RPBE's is often many powers of ten above the others', and can give false etching), and the face keeps its structure. In a cycle, residues stay on top and block the face, and a solid that their chemical potentials favour is only noted. The precursor was also run by itself, on the steps that all its cycles on this face share, and once more with its metal's carbides, nitrides, oxides and phosphides free to grow and one atomic layer of the film within reach. Any carbon of its own can also become graphite, with no barrier, in a third such run, and in no other. In those three its own O, and its N except on a nitride, are crowded as its other fragments are. No other solid has a surface of its own, so the model can miss the growth of an oxide that ends a real window. The cycles ended sooner only where they repeated exactly, or were very slow to integrate. Any others are marked as still changing if their deposit varied by over 5% plus 0.005 atoms a nm² in the last 30, unless they swing. A swing's mean can depend on the time steps. The metal and each calculated compound of the film's two elements can grow, with no barrier to nucleation or to mixing, though a bare metal atom reaches a compound only through its pure solid, and one atomic layer of the earlier film can react in each cycle, or in the whole of a reactant's run by itself. Many windows rest on that depth. Si or B that nothing takes up stays adsorbed, so its dose limits itself by assumption. Bare foreign adatoms that are under 1e-20 a site name no solid, unless the face also holds islands of them, or bare carbon chains.", "crowding": "A fragment's binding weakens as in DFT's layers of it, or of one with the same two or more atoms other than H, and steeply beyond the densest, which a small cell can make too sharp for a large ligand. Any other, and NH3, is raised by the layer's spreading pressure times its van der Waals footprint, and if it's volatile by at most its binding. Any attraction in DFT's layers is left out, unless single atoms gather into islands. A gas with a calculated vapour pressure counts as volatile above 1e-4 Pa, a sharp switch that can itself start or stop the growth. Only this cycle's own layers lend their curves, so another cycle on this face may crowd the same fragment differently. A molecule that may lie on top of the layer takes almost no room, so one that evaporates slowly can pile up past a layer. A metal complex's saddle is raised as its reactants are, and any other by the mean of its two sides. There are no hydrogen bonds between unlike species, so NH3 and H2O are hindered too much. In 5678 of our rev-vdW-DF2 calculations of a fragment or a saddle in a layer of another, made after this rule was chosen, the mean rise was 0.52 eV, and 0.80 eV by this rule, whose mean error was 0.50 eV (77% of the rises' mean size). 40% of those layers were of O, CO, Cl or F, and 75% on pure metals. A full layer can jam, since a step's products need their whole size in it, which can give a false lack of growth. Growth can be very sensitive to those sizes: making one residue 7% smaller cut one cycle's a hundredfold, and giving fragments that differ only in H their own sizes, in place of one, moved some onsets by over 200 K, in several functionals alike. The model also assumes that H crowds only H, that bare metal atoms crowd only each other, that a co-reactant's own O, N, halogen, Si, B, Al or Zn species crowd only each other (but for O beside a halide or oxide precursor), and that all the rest crowd each other. In DFT's layers those groups do crowd each other. The assumption stands in for a real layer's defects and for reactions on top of it, so the groups' amounts can add up to more than a real face holds. One further run has a single group. Where a layer was calculated in two cells, and its lone fragment binds more strongly in the wider one than in the narrower, that gain is left out, as is any smaller repulsion."}, "checks_against_measurements": ["This model missed our pass mark against published processes (70% of each outcome right, and temperatures within 50 K, better than guessing their median and 75% in order). So did an earlier version, whose cases guided its changes. It ran at its own doses, on flat faces, and is fitted to no case, but wasn't built blind to any. Growth counted, self-limited or not, at any temperature that the paper tried, unless one foreign solid stayed favoured. The figures are rev-vdW-DF2's. Its new cases are too few for a pass. Of 6 processes that grew the metal, it grew it in 3, but all of those are just old cases with one more dose. In 6 that grew an oxide or a nitride, it grew no metal, but nothing else either. For 7 precursors, its temperatures of decomposition were a mean 219 K from the published ones (42% of the absolute temperature; +162 K with its sign), or 120 K (23%; +40 K) if their carbon can become graphite, against 85 K for guessing their median. Many of the published ones are only upper bounds, and one is disputed. On the old cases, which are no test of the changes, it grew the metal in 19 of the 24 that did (RPBE in 4, and rev-vdW-DF2 in 2 if every adsorbate crowds every other), and wrongly in 3 of the 11 that didn't. It was off by 78 K (16%; +58 K) in 18 lowest reported temperatures of growth, against 47 K for guessing, and by 267 K (50%; +255 K) in 8 of decomposition, or 126 K (24%; +37 K) with graphite, against 86 K. Temperatures outside 50 to 650 °C count as those ends, and without graphite 9 of the 15 precursors didn't decompose below 650 °C. Most of the processes that grew the metal burn the ligands of Ru, Rh or Ir, and none confirms the model's growth from a chloride, or of a silicide or an aluminide.", "The model also missed our pass mark on published processes for Co, Cu, Ni, Pt, W and four nitrides, with no silicide or aluminide among them. They were listed beforehand, but the model was then changed after runs on closely related cycles, and a few weren't calculated. In rev-vdW-DF2 it grew the metal in 13 of 15 that did (7 if every adsorbate crowds every other, and 4 in RPBE), though two of those were only a Cu precursor's own decomposition. The count stayed at 13 until more of nitrogen's steps were added, which made it 14, but that came after these results had been seen, so the gain is no test. It grew the metal in just 2 of 12 more that had been set aside as poorer tests. It grew a conducting nitride in 2 of 10 that did, and only from 450 °C. Of 28 that gave an oxide, another nitride or nothing, it wrongly grew the conductor in 11 (4 with that crowding), and nothing in 14. With O₂ or O₃ as the only co-reactant, all 12 processes of Co, Cu, Ni and W really gave oxides, but it gave the metal in 7. It was off by a mean 122 K (23% of the absolute temperature; +89 K with its sign) in 11 lowest reported temperatures of growth, most of all on the nitrides, against 79 K for guessing their median. In 11 temperatures of decomposition, many only bounds and none on Cu or Ni, it was off by 264 K (51%; +264 K), or 135 K (26%; +84 K) with graphite, against 66 K. Those figures count as 650 °C the 2 that didn't grow below that, and the 7 that didn't decompose (1 with graphite).", "Against the tabulated enthalpies of 26 whole reactions of 12 precursors (halides, carbonyls and RuO₄), for each molecule of precursor, the mean absolute error was 1.57 eV (47% of the mean size) in rev-vdW-DF2, 1.59 (47%) in r²SCAN+rVV10, 1.94 (57%) in optB88-vdW and 1.76 (52%) in RPBE. Every one was too far uphill in every method, so the methods' spread doesn't show this error. VASP repeated three of them in all but RPBE, and was a further 0.05 to 0.36 eV uphill (2% to 13% of the error). In rev-vdW-DF2, 93 differences between them of over 0.3 eV (5.1 on average) were 15% off, and 95% had the right sign. So rev-vdW-DF2 missed our pass mark (0.5 eV and 15%). For 3 that burn two precursors' ligands, the mean absolute error was 5.53 eV (8.9% of the mean size) in rev-vdW-DF2, 4.46 (7.1%) in r²SCAN+rVV10, 5.67 (9.1%) in optB88-vdW and 4.88 (7.8%) in RPBE. So rev-vdW-DF2 missed our pass mark (the same).", "Against 15 barriers of small molecules on Ru, Rh, Ir and NiAl, derived from measurements (three are those of functionals that match molecular beams, one of them RPBE), the mean absolute error was 0.41 eV (46% of the mean size) in rev-vdW-DF2, 0.50 (55%) in r²SCAN+rVV10, 0.35 (39%) in optB88-vdW and 0.16 (18%) in RPBE. On average rev-vdW-DF2 put the 7 from the gas 0.56 eV (77%) too low, the 5 splittings on the surface 0.29 eV (31%) too low and the 3 recombinations 0.28 eV (22%) too high. In rev-vdW-DF2, 29 differences between them of over 0.2 eV (0.87 on average) were 58% off, and 86% had the right sign. So rev-vdW-DF2 missed our pass mark (0.2 eV and 25%, with differences under 50% off and 85% right in sign). RPBE met it. Trends between faces are barely tested. No measured case had a halogen, a precursor or a large ligand, or was on Mo or a silicide.", "Against 9 binding energies of H, O and small molecules on Ru, Rh and Ir, derived from measurements, the mean absolute error was 0.33 eV (29% of the mean size) in rev-vdW-DF2, 0.49 (43%) in r²SCAN+rVV10, 0.33 (29%) in optB88-vdW and 0.29 (25%) in RPBE. In rev-vdW-DF2, all of them were too strong. RPBE's error is mostly that of NH₃ and two alkanes, which it binds too weakly or not at all. In rev-vdW-DF2, 7 differences between them of over 0.2 eV (0.61 on average) were 25% off, and 100% had the right sign. So rev-vdW-DF2 missed our pass mark (0.2 eV and 25%, with differences under 50% off and 85% right in sign). Trends between faces are barely tested. No measured case had a halogen, a precursor or a large ligand, or was on Mo or a compound."], "this_network": {"fragments": 100, "steps": {"with a saddle": 139, "with no saddle on their lowest proposed path": 3, "with an estimated top": 4}, "layers": 18}, "how_steps_are_given": "Each functional's list is the reaction energy and the barrier (electronic, in eV), and log10 of the rate constant per second at 200, 300 and 400 °C. All are for the bare face, and count from reactants that lie apart, so crowding changes them. A rate is the constant times each reactant's coverage, and a landing's is for one site at its dose's pressure. The bonds and the prefactor are rev-vdW-DF2's, and the prefactor goes with the electronic barrier at 300 °C. The lists of fastest steps rank only scissions, chosen transfers and desorption, and not additions or most other reverse steps, which may be faster.", "cycle": {"simulation": "rev-vdW-DF2's at 400 °C", "outcome": "no growth of TiSi2, with solid SiC favoured", "route": "A closed route for one unit of film, which doesn't run at any useful rate. It's pieced together from the commonest steps in any of that simulation's cycles, with a preference for taking up a co-reactant and for ordinary by-products.", "net": {"reaction": "Ti(N(CH3)2)3Cp(g) + 2 SiH4(g) → TiSi2(s) + CpH(g) + 3 CH3NCH2(g) + 5 H2(g)", "electronic energy, and free energy at 200, 300 and 400 °C with each gas at 1 bar, in eV": {"rev-vdW-DF2": [3.88, -0.57, -1.37, -2.18], "r²SCAN+rVV10": [4.53, 0.09, -0.71, -1.52], "optB88-vdW": [4.38, -0.06, -0.86, -1.67], "RPBE": [3.06, -1.38, -2.18, -2.99]}, "agreement": "The functionals agree on the sign at 300 °C, where they differ by up to 1.47 eV, or 115% of its mean size.", "by_other_methods": {"about": "Enthalpy at 298 K, partly from measurement. The gases and the solid's free atoms are in each method, in Gaussians, with rev-vdW-DF2's vibrations. The atoms condense by their elements' measured enthalpies of sublimation (CRC Handbook, 2000), and a compound forms from its elements in rev-vdW-DF2. It has no spin–orbit coupling, whose lowering of a heavy atom would put deposition further downhill. No rate or simulation uses it. Against the tabulated enthalpies of 12 reductions of gaseous halides and oxides by H₂, the mean absolute error was 0.46 eV (20% of the mean size) in ωB97M-V, 0.55 (23%) in ωB97M(2) and 0.35 (15%) in CCSD(T). So ωB97M-V missed our pass mark (0.5 eV and 15%). On the 26 reactions by which the slabs' methods were checked, the mean absolute error was 0.72 eV (21% of the mean size) in ωB97M-V, 0.85 (25%) in ωB97M(2) and 0.32 (9.4%) in CCSD(T). On the 3 that burn ligands, the mean absolute error was 1.68 eV (2.7% of the mean size) in ωB97M-V, 1.68 (2.7%) in ωB97M(2) and 0.32 (2.1%) in CCSD(T) (on the 1 that gave a value). No scored case had Rh or Ir.", "enthalpy_at_25_°C_eV": {"CCSD(T)": 3.3, "ωB97M-V": 2.82, "ωB97M(2)": 3.36}}}, "doses": [{"dose": "Ti(N(CH3)2)3Cp", "sum": "Ti(N(CH3)2)3Cp(g) + 2 Si* → TiSi2(s) + CpH(g) + 3 CH3NCH2(g) + H2(g)", "steps": [{"step": "Ti(N(CH3)2)3Cp(g) → Ti(N(CH3)2)3(Cp)*", "rev-vdW-DF2": [-1.23, 0.0, 3.7, 3.7, 3.6], "r²SCAN+rVV10": [-1.4, 0.0, 3.7, 3.7, 3.6], "optB88-vdW": [-1.35, 0.0, 3.7, 3.7, 3.6], "RPBE": [0.46, 0.46, -10.0, -8.8, -8.0]}, {"step": "Ti(N(CH3)2)3(Cp)* → Ti(CH3NCH2)(N(CH3)2)2(Cp)* + H*", "rev-vdW-DF2": [-0.31, 0.89, 6.8, 8.2, 9.2], "r²SCAN+rVV10": [-0.43, 0.94, 6.3, 7.8, 8.8], "optB88-vdW": [-0.25, 0.89, 6.7, 8.1, 9.2], "RPBE": [0.13, 0.41, 11.9, 12.1, 12.1], "bonds_at_the_saddle": "C–H 1.53 Å", "log10_prefactor": 16.0}, {"step": "Ti(CH3NCH2)(N(CH3)2)2(Cp)* → Ti(N(CH3)2)2(Cp)* + CH3NCH2*", "rev-vdW-DF2": [-0.91, 0.98, 1.7, 3.6, 4.9], "r²SCAN+rVV10": [-1.0, 0.79, 3.7, 5.2, 6.3], "optB88-vdW": [-0.74, 1.02, 1.2, 3.2, 4.5], "RPBE": [-0.28, 1.25, -1.1, 1.2, 2.9], "bonds_at_the_saddle": "Ti–N 3.39 Å", "log10_prefactor": 12.2}, {"step": "Ti(N(CH3)2)2(Cp)* → Ti(N(CH3)2)(Cp)* + N(CH3)2*", "rev-vdW-DF2": [-0.89, 0.16, 11.0, 11.2, 11.5], "r²SCAN+rVV10": [-0.89, 0.21, 10.5, 10.8, 11.1], "optB88-vdW": [-0.83, 0.13, 11.3, 11.5, 11.7], "RPBE": [-0.87, 0.04, 12.3, 12.3, 12.4], "bonds_at_the_saddle": "Ti–N 2.63 Å", "log10_prefactor": 12.7}, {"step": "Ti(N(CH3)2)(Cp)* → Ti(Cp)* + N(CH3)2*", "note": "Its lowest proposed path had no saddle. Any further barrier is the height of a pose on that path over the lowest one.", "rev-vdW-DF2": [-0.87, 0.2, 11.8, 12.2, 12.6], "r²SCAN+rVV10": [-0.88, 0.1, 12.9, 13.1, 13.1], "optB88-vdW": [-0.81, 0.17, 12.2, 12.5, 12.8], "RPBE": [-0.98, 0.0, 13.0, 13.1, 13.1], "log10_prefactor": 14.0}, {"step": "Ti(Cp)* → Ti* + (Cp)*", "note": "Its lowest proposed path only rose, with no saddle, so the barrier is a lower bound for that path.", "rev-vdW-DF2": [1.97, 2.37, -12.2, -7.8, -4.7], "r²SCAN+rVV10": [2.03, 2.47, -13.1, -8.6, -5.4], "optB88-vdW": [1.97, 2.34, -11.8, -7.5, -4.4], "RPBE": [2.16, 2.16, -10.0, -5.9, -3.1], "log10_prefactor": 13.1}, {"step": "N(CH3)2* → CH3NCH2* + H*", "times": "2", "rev-vdW-DF2": [0.35, 1.37, -0.1, 2.2, 3.8], "r²SCAN+rVV10": [0.28, 1.45, -0.9, 1.5, 3.2], "optB88-vdW": [0.37, 1.43, -0.6, 1.8, 3.4], "RPBE": [0.43, 1.5, -1.4, 1.1, 2.9], "bonds_at_the_saddle": "C–H 1.55 Å", "log10_prefactor": 14.3}, {"step": "(Cp)* + H* → CpH*", "rev-vdW-DF2": [-0.06, 0.9, 3.8, 5.4, 6.5], "r²SCAN+rVV10": [-0.08, 0.97, 3.0, 4.7, 5.9], "optB88-vdW": [-0.05, 0.95, 3.2, 4.9, 6.1], "RPBE": [-0.11, 0.87, 4.1, 5.6, 6.7], "bonds_at_the_saddle": "C–H 1.41 Å", "log10_prefactor": 13.3}, {"step": "CpH* → CpH(g)", "rev-vdW-DF2": [1.19, 1.19, 6.4, 8.4, 9.8], "r²SCAN+rVV10": [1.39, 1.39, 4.2, 6.7, 8.3], "optB88-vdW": [1.18, 1.18, 6.5, 8.5, 9.9], "RPBE": [0.11, 0.11, 13.0, 13.1, 13.1], "log10_prefactor": 18.9}, {"step": "CH3NCH2* → CH3NCH2(g)", "times": "3", "rev-vdW-DF2": [1.69, 1.69, 0.9, 3.8, 5.9], "r²SCAN+rVV10": [1.88, 1.88, -1.1, 2.2, 4.5], "optB88-vdW": [1.67, 1.67, 1.1, 4.0, 6.1], "RPBE": [0.7, 0.7, 11.4, 12.5, 13.1], "log10_prefactor": 18.7}, {"step": "2 H* → H2*", "note": "Its top is the highest of several saddles.", "rev-vdW-DF2": [0.77, 0.95, 3.6, 5.5, 6.8], "r²SCAN+rVV10": [0.99, 1.16, 1.5, 3.7, 5.3], "optB88-vdW": [0.72, 0.92, 4.0, 5.9, 7.1], "RPBE": [0.57, 0.84, 4.9, 6.5, 7.7], "bonds_at_the_saddle": "H–H 0.77 Å", "log10_prefactor": 13.9}, {"step": "H2* → H2(g)", "rev-vdW-DF2": [0.05, 0.05, 11.1, 11.0, 11.0], "r²SCAN+rVV10": [0.04, 0.04, 11.2, 11.1, 11.0], "optB88-vdW": [0.06, 0.06, 11.0, 10.9, 10.9], "RPBE": [-0.01, 0.0, 11.7, 11.5, 11.4], "log10_prefactor": 11.5}, {"step": "Ti* → Ti(s)", "reaction_energy_eV": {"rev-vdW-DF2": 0.47, "r²SCAN+rVV10": 0.6, "optB88-vdW": 0.43, "RPBE": 0.49}}, {"step": "1/2 Ti(s) + Si* → 1/2 TiSi2(s)", "times": "2", "reaction_energy_eV": {"rev-vdW-DF2": -0.81, "r²SCAN+rVV10": -0.82, "optB88-vdW": -0.71, "RPBE": -0.78}}]}, {"dose": "SiH4", "sum": "2 SiH4(g) → 4 H2(g) + 2 Si*", "steps": [{"step": "SiH4(g) → SiH4*", "times": "2", "rev-vdW-DF2": [-0.22, 0.0, 5.0, 4.8, 4.7], "r²SCAN+rVV10": [-0.21, 0.0, 4.9, 4.8, 4.7], "optB88-vdW": [-0.21, 0.0, 4.9, 4.7, 4.6], "RPBE": [0.32, 0.32, -0.7, 0.1, 0.7]}, {"step": "SiH4* → SiH3* + H*", "times": "2", "rev-vdW-DF2": [-1.15, 0.08, 12.1, 12.1, 12.1], "r²SCAN+rVV10": [-1.35, 0.06, 12.3, 12.3, 12.3], "optB88-vdW": [-1.08, 0.15, 11.4, 11.5, 11.6], "RPBE": [-1.04, 0.13, 11.5, 11.7, 11.8], "bonds_at_the_saddle": "Si–H 1.80 Å", "log10_prefactor": 12.8}, {"step": "SiH3* → SiH2* + H*", "times": "2", "rev-vdW-DF2": [-0.03, 0.55, 7.9, 8.8, 9.4], "r²SCAN+rVV10": [-0.17, 0.63, 7.0, 8.1, 8.9], "optB88-vdW": [0.05, 0.58, 7.6, 8.6, 9.2], "RPBE": [0.04, 0.59, 7.4, 8.4, 9.1], "bonds_at_the_saddle": "Si–H 2.31 Å", "log10_prefactor": 13.6}, {"step": "SiH2* → SiH* + H*", "times": "2", "rev-vdW-DF2": [-0.49, 0.2, 11.7, 12.0, 12.3], "r²SCAN+rVV10": [-0.51, 0.33, 10.4, 10.9, 11.3], "optB88-vdW": [-0.42, 0.29, 10.8, 11.3, 11.6], "RPBE": [-0.53, 0.17, 12.0, 12.3, 12.5], "bonds_at_the_saddle": "Si–H 2.15 Å", "log10_prefactor": 13.8}, {"step": "SiH* → Si* + H*", "times": "2", "rev-vdW-DF2": [0.02, 0.42, 8.8, 9.5, 10.0], "r²SCAN+rVV10": [-0.03, 0.46, 8.4, 9.2, 9.7], "optB88-vdW": [-0.03, 0.39, 9.2, 9.8, 10.2], "RPBE": [0.08, 0.49, 8.1, 8.9, 9.5], "bonds_at_the_saddle": "Si–H 2.14 Å", "log10_prefactor": 13.2}, {"step": "2 H* → H2*", "times": "4", "values": "as above"}, {"step": "H2* → H2(g)", "times": "4", "values": "as above"}]}]}, "competing_reactions": {"fastest_steps_of_each_reactant_and_ligand": {"Ti(N(CH3)2)3(Cp)*": [{"step": "Ti(N(CH3)2)3(Cp)* → Ti(N(CH3)2)3Cp(g)", "rev-vdW-DF2": [1.23, 1.23, 8.7, 10.7, 12.1], "r²SCAN+rVV10": [1.4, 1.4, 6.9, 9.2, 10.9], "optB88-vdW": [1.35, 1.35, 7.4, 9.7, 11.2], "RPBE": [-0.46, 0.0, 13.0, 13.1, 13.1], "log10_prefactor": 21.5}, {"step": "Ti(N(CH3)2)3(Cp)* → Ti(CH3NCH2)(N(CH3)2)2(Cp)* + H*", "values": "as above"}, {"step": "Ti(N(CH3)2)3(Cp)* → Ti(cyclo[CCHCHCHCH])(N(CH3)2)3* + H*", "rev-vdW-DF2": [-0.51, 0.82, 5.5, 6.8, 7.7], "r²SCAN+rVV10": [-0.7, 0.76, 6.1, 7.3, 8.1], "optB88-vdW": [-0.4, 0.95, 4.2, 5.7, 6.7], "RPBE": [0.22, 1.49, -1.6, 0.9, 2.7], "bonds_at_the_saddle": "C–H 1.43 Å", "log10_prefactor": 14.0}], "SiH4*": [{"step": "SiH4* → SiH4(g)", "rev-vdW-DF2": [0.22, 0.22, 13.0, 13.1, 13.1], "r²SCAN+rVV10": [0.21, 0.21, 13.0, 13.1, 13.1], "optB88-vdW": [0.21, 0.21, 13.0, 13.1, 13.1], "RPBE": [-0.32, 0.0, 13.0, 13.1, 13.1], "log10_prefactor": 15.0}, {"step": "SiH4* → SiH3* + H*", "values": "as above"}], "N(CH3)2*": [{"step": "N(CH3)2* → CH3NCH2* + H*", "values": "as above"}], "(Cp)*": [{"step": "(Cp)* → cyclo[CCHCHCHCH]* + H*", "rev-vdW-DF2": [-0.24, 0.86, 5.6, 7.0, 7.9], "r²SCAN+rVV10": [-0.32, 0.94, 4.7, 6.2, 7.3], "optB88-vdW": [-0.09, 0.89, 5.3, 6.7, 7.7], "RPBE": [0.19, 0.8, 6.3, 7.5, 8.4], "bonds_at_the_saddle": "C–H 1.65 Å", "log10_prefactor": 14.5}, {"step": "(Cp)* → CHCHCHCHCH*", "rev-vdW-DF2": [-0.21, 0.87, 4.2, 5.6, 6.6], "r²SCAN+rVV10": [-0.2, 0.88, 4.1, 5.5, 6.5], "optB88-vdW": [-0.12, 0.97, 3.1, 4.7, 5.9], "RPBE": [0.16, 1.16, 1.1, 3.1, 4.4], "bonds_at_the_saddle": "C–C 2.21 Å", "log10_prefactor": 13.3}]}, "the_precursor_alone": {"about": "One dose and purge of the precursor on the clean face at 400 °C, in rev-vdW-DF2's simulation.", "gases_given_off_less_taken_up_per_nm2": {"H2(g)": 3.0, "Ti(N(CH3)2)3Cp(g)": -0.33}, "left_on_each_nm2": {"Si*": 3.8, "C*": 2.1, "N*": 0.99, "Ti(Cp)*": 0.23, "Ti(cyclo[CCHCHCHCH])*": 0.084}, "one_of_its_routes": "Ti(N(CH3)2)3Cp(g) → Ti(Cp)* + 9 H2(g) + 6 C* + 3 N*", "steps": [{"step": "Ti(N(CH3)2)3Cp(g) → Ti(N(CH3)2)3(Cp)*", "values": "as above"}, {"step": "Ti(N(CH3)2)3(Cp)* → Ti(CH3NCH2)(N(CH3)2)2(Cp)* + H*", "values": "as above"}, {"step": "Ti(CH3NCH2)(N(CH3)2)2(Cp)* → Ti(N(CH3)2)2(Cp)* + CH3NCH2*", "values": "as above"}, {"step": "Ti(N(CH3)2)2(Cp)* → Ti(N(CH3)2)(Cp)* + N(CH3)2*", "values": "as above"}, {"step": "Ti(N(CH3)2)(Cp)* → Ti(Cp)* + N(CH3)2*", "values": "as above"}, {"step": "N(CH3)2* → CH3NCH2* + H*", "times": "2", "values": "as above"}, {"step": "CH3NCH2* → CH3NCH* + H*", "times": "3", "rev-vdW-DF2": [-0.12, 0.59, 8.3, 9.2, 9.8], "r²SCAN+rVV10": [-0.13, 0.67, 7.5, 8.5, 9.2], "optB88-vdW": [-0.13, 0.66, 7.6, 8.5, 9.2], "RPBE": [-0.18, 0.76, 6.5, 7.6, 8.5], "bonds_at_the_saddle": "C–H 1.59 Å", "log10_prefactor": 14.3}, {"step": "CH3NCH* → CH3NC* + H*", "times": "3", "rev-vdW-DF2": [0.24, 0.67, 6.9, 7.9, 8.6], "r²SCAN+rVV10": [0.28, 0.76, 5.9, 7.1, 7.9], "optB88-vdW": [0.31, 0.77, 5.9, 7.1, 7.9], "RPBE": [0.53, 0.96, 3.8, 5.3, 6.4], "bonds_at_the_saddle": "C–H 1.59 Å", "log10_prefactor": 13.8}, {"step": "CH3NC* → CH3N* + C*", "times": "3", "rev-vdW-DF2": [-1.12, 0.8, 5.3, 6.7, 7.7], "r²SCAN+rVV10": [-1.26, 0.82, 5.0, 6.5, 7.6], "optB88-vdW": [-1.23, 0.74, 5.9, 7.2, 8.1], "RPBE": [-1.06, 0.84, 4.9, 6.4, 7.4], "bonds_at_the_saddle": "C–N 1.91 Å", "log10_prefactor": 13.7}, {"step": "CH3N* → CH2N* + H*", "times": "3", "rev-vdW-DF2": [0.24, 0.92, 4.4, 5.8, 6.9], "r²SCAN+rVV10": [0.19, 0.95, 4.0, 5.5, 6.6], "optB88-vdW": [0.31, 0.99, 3.7, 5.2, 6.3], "RPBE": [0.41, 1.07, 2.8, 4.5, 5.7], "bonds_at_the_saddle": "C–H 1.67 Å", "log10_prefactor": 13.9}, {"step": "CH2N* → HCN* + H*", "times": "3", "rev-vdW-DF2": [0.21, 0.83, 5.4, 6.7, 7.7], "r²SCAN+rVV10": [0.2, 0.9, 4.7, 6.2, 7.2], "optB88-vdW": [0.21, 0.86, 5.1, 6.5, 7.4], "RPBE": [0.28, 0.91, 4.6, 6.1, 7.1], "bonds_at_the_saddle": "C–H 1.67 Å", "log10_prefactor": 14.1}, {"step": "HCN* → CH* + N*", "times": "3", "rev-vdW-DF2": [-1.09, 0.76, 5.4, 6.7, 7.7], "r²SCAN+rVV10": [-1.34, 0.71, 5.9, 7.2, 8.1], "optB88-vdW": [-1.13, 0.79, 5.0, 6.4, 7.4], "RPBE": [-1.08, 0.72, 5.8, 7.1, 8.0], "bonds_at_the_saddle": "C–N 1.85 Å", "log10_prefactor": 13.4}, {"step": "CH* → C* + H*", "times": "3", "rev-vdW-DF2": [0.19, 1.5, -1.5, 1.1, 2.9], "r²SCAN+rVV10": [0.19, 1.67, -3.3, -0.5, 1.6], "optB88-vdW": [0.15, 1.51, -1.6, 1.0, 2.8], "RPBE": [0.3, 1.57, -2.3, 0.4, 2.3], "bonds_at_the_saddle": "C–H 1.61 Å", "log10_prefactor": 14.2}, {"step": "2 H* → H2*", "times": "9", "values": "as above"}, {"step": "H2* → H2(g)", "times": "9", "values": "as above"}]}, "by_thermodynamics": {"about": "Each reactant's most favourable overall reaction by itself or with the film, whatever its rate, among the calculated solids and this network's gases, by rev-vdW-DF2's free energy at 300 °C.", "Ti(N(CH3)2)3Cp": {"reaction": "13/3 TiSi2(s) + Ti(N(CH3)2)3Cp(g) → 26/3 SiC(s) + 7/3 TiC(s) + 3 TiN(s) + 23/2 H2(g)", "electronic energy, and free energy at 200, 300 and 400 °C with each gas at 1 bar, in eV": {"rev-vdW-DF2": [-9.27, -16.82, -17.86, -18.92], "r²SCAN+rVV10": [-10.16, -17.71, -18.75, -19.81], "optB88-vdW": [-10.76, -18.32, -19.36, -20.41], "RPBE": [-4.44, -11.99, -13.03, -14.09]}, "agreement": "The functionals agree on the sign at 300 °C, where they differ by up to 6.33 eV, or 37% of its mean size."}, "SiH4": {"reaction": "SiH4(g) → Si(s) + 2 H2(g)", "electronic energy, and free energy at 200, 300 and 400 °C with each gas at 1 bar, in eV": {"rev-vdW-DF2": [-0.24, -0.74, -0.84, -0.94], "r²SCAN+rVV10": [-0.18, -0.69, -0.78, -0.88], "optB88-vdW": [-0.2, -0.7, -0.8, -0.9], "RPBE": [0.0, -0.51, -0.6, -0.7]}, "agreement": "The functionals agree on the sign at 300 °C, where they differ by up to 0.24 eV, or 32% of its mean size."}}, "decomposition_in_the_gas": {"method": "Single points in Gaussian bases in our DFT code, on PBE0-D3(BJ) structures, for the single steps that a search with the learned potential OrbMol-v2 found likeliest. Saddles have transition-state theory's rates, and bonds that break without one a ceiling, from rejoining at every collision. The rates are for 10 Pa of the vapour in 100 Pa of N2, and are forward ones alone, so less is lost where the products rejoin. Surfaces, chains and routes of several steps aren't counted, and can be far faster. Against 5 measured rates of silanes' and aluminium alkyls' eliminations at high pressure, the rates were off by a mean factor of 18.1 in ωB97M-V, 19.8 in PBE0-D3(BJ) and 86.0 in r²SCAN-D4. As free-energy barriers, in ωB97M-V, 8 differences between them of over 0.2 eV (0.68 on average) were 29% off, and 100% had the right sign. So ωB97M-V missed our pass mark (tenfold, with differences under 50% off and 85% right in sign). No transition metal's rate was checked, nor the slowing at low pressure. These rates aren't in the simulation.", "Ti(N(CH3)2)3Cp": {"fastest_at_400_°C": "Ti(N(CH3)2)3Cp → Ti(CH3NCH2)(N(CH3)2)Cp + HN(CH3)2", "log10 of the calculated channels' forward rate per second at 200, 300 and 400 °C": {"ωB97M-V": [-1.6, 0.9, 2.6], "PBE0-D3(BJ)": [-0.1, 2.1, 3.7], "r²SCAN-D4": [-0.2, 2.0, 3.6], "ωB97M(2)": [-1.1, 1.2, 2.9], "CCSD(T)": [-1.4, 1.0, 2.8]}}, "SiH4": {"fastest_at_400_°C": "SiH4 → SiH2 + H2", "doubts": ["This molecule is one of the check's. At 837 °C and high pressure, ωB97M-V's rate for single molecules is 7.4 times too slow."], "log10 of the calculated channels' forward rate per second at 200, 300 and 400 °C": {"ωB97M-V": [-13.9, -9.4, -6.3], "PBE0-D3(BJ)": [-14.8, -10.2, -6.9], "r²SCAN-D4": [-15.2, -10.5, -7.2], "ωB97M(2)": [-14.9, -10.2, -7.0], "CCSD(T)": [-14.4, -9.8, -6.7]}}}}, "simulated_growth": {"about": "Simulated every 25 °C. Growth is the metal's atoms a nm² in the last cycle, and counts from 0.15. It's unlimited, as in chemical vapour deposition, if it's over 30 or if a dose of the precursor by itself still deposits over a quarter as much after 200 to 1,900 s of it, on the shared steps, which lack any traps or routes that this cycle's add. That deposit may then still be changing, by tenfold or more. What one reactant deposits otherwise is named at about that share, and etching is a net loss of the metal. Such rates assume an endless supply of gas. Self-limited growth needn't be saturated, since the cycle may clear the residues that stop a reactant by itself. A window is where growth is self-limited, the metal's share of the deposit is within 9 at.% of the film's, the precursor doesn't go on depositing with its residues, and no foreign solid is named. One is named only if it's favoured at the end of every dose (in unlimited growth, of the precursor's), among the elements and the incomplete set of compounds, nearly all binary, that were calculated. The face also has to hold over one atom a nm² of each of its foreign elements, even if only in whole ligands, so a solid may be favoured within a window too. Of several, the one that gains most for each of its atoms is named, though another may be more stable. All four functionals put every checked deposition from a halide, a carbonyl or RuO4 too far uphill, by about half of its enthalpy's mean size, so a lack of growth, or etching, may be false even where they agree.", "doubt": "The precursor's carbon has no sink in the model's main runs, so any that stays shuts the face, and limits the growth by assumption. A lack of deposition by the precursor alone, or a window's upper end, is therefore no sign that it's stable. In the other limit, if its carbon can also become graphite with no barrier, which may be too easy, the precursor alone first goes on depositing at 575 °C in rev-vdW-DF2. Only bare C atoms and chains become graphite, so any other fragments can jam the face, and delay that by over 100 K.", "rev-vdW-DF2": {"outcomes": {"50 to 100 °C": "no growth of TiSi2, with solid Si3N4 favoured", "125 to 650 °C": "no growth of TiSi2, with solid SiC favoured"}, "°C": [100, 150, 200, 250, 300, 350, 400], "Ti in a cycle": [0, 0, 0, 0, 0, 0, 0], "Si in a cycle": [0, 0, 0, 0, 0, 0, 0], "Ti from the precursor alone, with no sink for its carbon": [0, 0, 0, 0, 0, 0, 0], "Ti from the precursor alone, if its residues can form solids, and its carbon graphite, with no barrier": [0, 0, 0, 0, 0, 0, 0], "C left in broken ligands by its first dose": [4.9, 4.3, 3.0, 2.3, 2.1, 2.1, 2.5], "at_400_°C_where_the_cycles_give_no_growth": {"left_on_each_nm2": {"Si*": 15, "C*": 2.6, "N*": 0.84, "Ti(cyclo[CCHCHCHCH])*": 0.2}, "most_limiting_step": "None was confirmed. Making Ti(cyclo[CCHCHCHCH])* → Ti* + cyclo[CCHCHCHCH]* ten times faster both ways raises the growth a few cycles later from 0.00089 to 0.0066, the most of 17 tried that pile up no residue, but that gain fades. Over the last 20 of 200 more cycles the mean growth is 6.8e-06 with that haste, and 0.0004 without. No other step was followed so long."}}, "r²SCAN+rVV10": {"outcomes": {"50 to 225 °C": "no growth of TiSi2, with solid Si3N4 favoured", "250 to 300 °C": "no growth of TiSi2, with solid SiC favoured", "325 to 350 °C": "no growth of TiSi2, with solid Si3N4 favoured", "375 to 650 °C": "no growth of TiSi2, with solid SiC favoured"}, "°C": [100, 150, 200, 250, 300, 350, 400], "Ti in a cycle": [0, 0, 0, 0, 0, 0, 0], "Si in a cycle": [0, 0, 0, 0, 0, 0, 0], "Ti from the precursor alone, with no sink for its carbon": [0, 0, 0, 0, 0, 0, 0], "Ti from the precursor alone, if its residues can form solids, and its carbon graphite, with no barrier": [0, 0, 0, 0, 0, 0, 0], "C left in broken ligands by its first dose": [10, 6.5, 4.8, 3.7, 3.0, 2.5, 2.4], "at_400_°C_where_the_cycles_give_no_growth": {"left_on_each_nm2": {"Si*": 15, "C*": 2.4, "N*": 0.98, "Ti(cyclo[CCHCHCHCH])*": 0.25}, "most_limiting_step": "None was confirmed. Making Ti(cyclo[CCHCHCHCH])* → Ti* + cyclo[CCHCHCHCH]* ten times faster both ways raises the growth a few cycles later from 0.00025 to 0.0023, the most of 21 tried that pile up no residue, but that gain fades. Over the last 20 of 200 more cycles the mean growth is 0.00037 with that haste, and 0.00021 without. No other step was followed so long."}}, "optB88-vdW": {"outcomes": {"50 to 150 °C": "no growth of TiSi2, with solid Si3N4 favoured", "175 to 650 °C": "no growth of TiSi2, with solid SiC favoured"}, "°C": [100, 150, 200, 250, 300, 350, 400], "Ti in a cycle": [0, 0, 0, 0, 0, 0, 0], "Si in a cycle": [0, 0, 0, 0, 0, 0, 0], "Ti from the precursor alone, with no sink for its carbon": [0, 0, 0, 0, 0, 0, 0], "Ti from the precursor alone, if its residues can form solids, and its carbon graphite, with no barrier": [0, 0, 0, 0, 0, 0, 0.005], "C left in broken ligands by its first dose": [3.0, 3.7, 3.6, 2.6, 2.1, 2.0, 2.1], "at_400_°C_where_the_cycles_give_no_growth": {"left_on_each_nm2": {"Si*": 15, "C*": 3.2, "N*": 0.77, "Ti(cyclo[CCHCHCHCH])*": 0.092}, "most_limiting_step": "None was confirmed. Making Ti(cyclo[CCHCHCHCH])* → Ti* + cyclo[CCHCHCHCH]* ten times faster both ways raises the growth a few cycles later from 0.0012 to 0.0045, the most of 18 tried that pile up no residue, but that gain fades. Over the last 20 of 200 more cycles the mean growth is 6.6e-06 with that haste, and 8.8e-05 without. No other step was followed so long."}}, "RPBE": {"outcomes": {"50 to 650 °C": "no growth of TiSi2"}, "°C": [100, 150, 200, 250, 300, 350, 400], "Ti in a cycle": [0, 0, 0, 0, 0, 0, 0], "Si in a cycle": [0, 0, 0, 0, 0.017, 0, 0], "Ti from the precursor alone, with no sink for its carbon": [0, 0, 0, 0, 0, 0, 0], "Ti from the precursor alone, if its residues can form solids, and its carbon graphite, with no barrier": [0, 0, 0, 0, 0, 0, 0], "still_changing_in_the_last_cycle": "325 °C", "C left in broken ligands by its first dose": [0, 0, 0, 0, 0, 0, 0], "at_400_°C_where_the_cycles_give_no_growth": {"left_on_each_nm2": {"Si*": 9.9}}}, "rev-vdW-DF2, if every adsorbate crowds every other": {"50 to 650 °C": "no growth of TiSi2"}}, "one_simulated_cycle": {"about": "Cycle 100 of rev-vdW-DF2's simulation at 400 °C, on each nm². Only the largest amounts are given.", "doses": [{"dose": "Ti(N(CH3)2)3Cp", "gases_given_off_less_taken_up": {}, "left_after_its_purge": {"Si*": 15, "C*": 2.6, "N*": 0.84, "Ti(cyclo[CCHCHCHCH])*": 0.21}, "change_in_solids": {}}, {"dose": "SiH4", "gases_given_off_less_taken_up": {"H2(g)": 0.0068}, "left_after_its_purge": {"Si*": 15, "C*": 2.6, "N*": 0.84, "Ti(cyclo[CCHCHCHCH])*": 0.2}, "change_in_solids": {}}]}, "simulated_window_up_to_400_°C": {"rev-vdW-DF2": "none", "r²SCAN+rVV10": "none", "optB88-vdW": "none", "RPBE": "none", "agreement": "No functional has one.", "rev-vdW-DF2, if every adsorbate crowds every other": "none"}}